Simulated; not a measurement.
{"formula": "K2Co(HPO3)2·2H2O", "space_group": "C2/m", "property": "surface energy and band edges", "of": {"face": "(2 0 -1)", "termination": "K, with O at 0.84 Å beneath it as cut"}, "method": {"name": "r²SCAN+U (U = 2.3 eV on Co) on a slab, with HSE06 for the band edges that are marked so", "program": "dft", "known_error": "Magnets with a gap are untested, and on ten faces of other crystals ionisation energies were on average 0.8 eV too low in r²SCAN and 0.4 eV off in HSE06, and up to 1.7 and 1.1 too low. No slab in those tests had a U."}, "notes": ["The slab was started in the crystal's magnetic order, and no other was tried at the face.", "The moments are sizes, for each element's outermost atoms, however deep those lie. Each is within a sphere whose radius is about 0.4 of its atom's shortest bond, so a change in that bond at the face changes the value by that alone.", "The cut breaks 15.5 K–O (2.73 to 2.87 Å) bonds per nm², besides 10.3 K–H (2.89 Å) and 10.3 K–O (3.15 Å) contacts, for the two new faces together.", "In the slab's middle, the orbitals that have a U started from the crystal's own filling. Near its faces they went on from a thinner slab's, which had started from that too. The free atoms were slightly shaken. The outer ions' other fillings weren't searched, and one may lie lower.", "The slab is bare and stoichiometric. A learned potential (PET-OMat) chose its cut and starting positions, from which r²SCAN+U relaxed it, with its middle held. A reconstruction may have been missed.", "The remaining notes are on the crystal's structure and ground state.", "In our tests on oxides, the gap in r²SCAN with a U missed measured ones by 0.5 eV on average, and was about as often too wide as too narrow.", "r²SCAN+U can choose the wrong magnetic order, or give one to a crystal that really has none."], "caution": "Some of these results are doubtful; see the notes after them.", "values": {"surface_energy_J_per_m2": 0.37, "ionisation_energy_eV": 3.85, "electron_affinity_eV": 0.05, "ionisation_energy_hse06_eV": 4.38, "electron_affinity_hse06_eV": -0.63, "tensile_surface_stress_averaged_over_directions_N_per_m": -0.1, "outer_atoms_move_out_from_slab_middle_A": {"K": -0.31}, "moment_within_spheres_of_topmost_atoms_μB": {"Co": 2.63}, "their_moment_within_spheres_in_the_crystal_μB": {"Co": 2.64}}, "structure": {"cell": {"a": 12.585, "b": 5.318, "c": 7.32, "beta": 115.88}, "sites": [["K", "4i", 0.3373, 0, 0.2134], ["Co", "2a", 0, 0, 0], ["H", "4i", 0.2301, 0, 0.6134], ["H", "8j", 0.0316, 0.1485, 0.3513], ["P", "4i", 0.3505, 0, 0.757], ["O", "4i", 0.0151, 0, 0.7157], ["O", "4i", 0.4223, 0, 0.6343], ["O", "8j", 0.1349, 0.2636, 0.1159]], "relaxed_in": "r²SCAN+U (U = 2.3 eV on Co)", "starting_structure": "a measured one from the Crystallography Open Database", "slab": {"atoms": 114, "thickness_A": 17.1, "surface_cell": {"a": 7.75, "b": 10.64, "gamma": 69.9}}}, "ground_state": {"method": "r²SCAN+U", "program": "dft", "energy_above_hull_meV_per_atom": 45, "magnetic_order": "antiferromagnetic"}, "notes_on_the_results": {"notes": ["In HSE06 the crystal and the slab may have their open shells in different states, so its band edges are less sure.", "The remaining notes are on the crystal's structure and ground state.", "The lowest calculated mixture of competing phases rests on the fitted energy of Co, with which that metal's compounds are usually off by 0.1 eV for each of its atoms, and seldom by over 0.3. Alloys and other metal-rich compounds of Co are left out in r²SCAN+U, and one of them might lower the mixture."]}, "run_times": {"this_property": ["The learned potential PET-OMat, first guess at the structure, which DFT may not use (38 atoms): 10 s on 4 vCPUs (Intel Xeon).", "The learned potential PET-OMat, screening and relaxations of candidate slabs, 4 runs: from 4.8 min (at most 96 atoms, 1 face) to 21 min (at most 200 atoms, 8 faces) on 16 vCPUs (AMD EPYC), summing to 39 min.", "r²SCAN+U relaxation in a fixed cell, 9 runs (spin-polarised): from 56 s (38 atoms, 30 k-points, 6 steps) to 4.6 min (114 atoms, 4 k-points, cell with vacuum, 8 steps) on 16 vCPUs, summing to 21 min.", "r²SCAN+U single point, 12 runs (spin-polarised): from 12 s (38 atoms, 45 k-points) to 2.8 min (114 atoms, 6 k-points, cell with vacuum) on 16 vCPUs, summing to 13 min.", "r²SCAN+U single point with band energies, 5 runs (spin-polarised): from 8 s (38 atoms, 12 k-points, bands at 1 k-point) to 6.8 min (114 atoms, 9 k-points, bands at 14 k-points, cell with vacuum) on 16 vCPUs, summing to 14 min.", "HSE06 single point with band energies (38 atoms, 12 k-points, bands at 5 k-points, spin-polarised): 49 s on 16 vCPUs (Intel Xeon).", "HSE06 single point, 3 runs (76 atoms, 4 k-points, spin-polarised, cell with vacuum): 1.7 to 8.8 min each on 16 vCPUs, summing to 12 min.", "Together these used 27 vCPU-hours.", "These runs were for 3 cuts of its faces together."]}}